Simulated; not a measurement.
{"film": "amorphous SiOₓ with x = 1.5", "guest": "Na", "method": "Plane-wave PAW DFT in our DFT code, at Γ, in fixed periodic cells with one added atom of the guest. Many starts were proposed by a learned potential, and r²SCAN found every structure here, with a cutoff of 330 eV, coarse grids and a held total spin. Energies are single points at those structures, with a free spin and the program's search for lower electronic states, in r²SCAN, r²SCAN+rVV10 and PBEsol at 570 eV, and in HSE06 and DD-PBE0 at 510 eV. (The cutoffs are smooth, and the program's warnings quote their upper ends, 10% higher.) Another method may prefer another site, spin or path than r²SCAN's. DD-PBE0 is PBE0 with 1/ε∞ of exact exchange, here 0.39. A full shell with a wide gap was tested for a magnetic state only in r²SCAN. There is no spin–orbit coupling, and no thermal or zero-point term. A cell's highest filled and lowest empty Kohn–Sham levels are given where they lie at the guest, shifted for its images, which can put them outside the gap.", "cells": "The film is modelled by 5 periodic cells, with no surface, which were chosen from 12 for a low energy and a wide gap. Each was built from chosen groups, with no dangling bond, by Wooten, Winer and Weaire's bond switching on our own rough springs, at a chosen 2.2 g/cm³, so its chemistry is assumed, and a deposited film has more defects. The learned potential PET-MAD-S 1.6 then relaxed each, with or without a brief anneal, and kept whichever of 60 or more local disturbances lowered it, and r²SCAN+rVV10 relaxed it to zero stress. This record uses 2 of them.", "check_against_measurements": "We found no measured energy of solution or charge level to check these against. Ten ions' bonds in silica, two silicate glasses and As₂Se₃ were a mean of 3.7% from those in X-ray absorption, and mostly too long, which missed our mark of 3%. The measured ions have compensating charges nearby, which these lack, and six are in a glass of another composition.", "known_errors": "Cells scatter by a median 0.14 eV, and in 10 trials another seed's first search moved the stablest energy by a mean of 0.15 eV (each about 6% of a typical one), and at worst by 0.65 eV. In cells four times as large, 9 energies at charge +1 moved by a mean of 0.02 eV (about 1%), 16 at +2 by 0.10 eV (2%), and 10 at higher charges by 0.25 eV (5%), and at worst by 0.53 eV. About a tenth of charged sites have a potential that is centred away from the guest, and can be further off. VASP's r²SCAN, at the same structures, differed from 21 energies of solution by a mean of 0.04 eV (1.5%). A search twice as hard found a site over 0.1 eV lower for 16 of 81 charges, and ended that much higher for 3. Real films have rarer and deeper sites, and other defects, than a few small cells do, and their density may differ.", "film_alone": {"atoms_in_a_cell": {"Si": 44, "O": 66}, "density_g_per_cm3": 2.22, "r²SCAN_permittivity_at_Γ_as_a_median_of_three_cells": {"static": 4.45, "optical": 2.58}, "gap_at_Γ_eV": {"r²SCAN": 3.25, "r²SCAN+rVV10": 3.2, "PBEsol": 2.83, "HSE06": 4.02, "DD-PBE0": 5.84}}, "definitions": "An energy of solution is that of moving one atom from its own crystal (bcc Na, relaxed in each semilocal method on a dense mesh), or from the vacuum, to the lowest site found in a cell. Any electrons go to or from the middle of that method's gap. A real contact sets another Fermi level, and each eV higher adds the charge × 1 eV, so a negative energy needn't mean that the metal dissolves. A charge is the whole cell's, and needn't be the guest's oxidation state. Its images are corrected by Kumagai and Oba's scheme. Charges from 0 to +1 were tried. A learned potential relaxed over 100 starts in a cell, in its voids and its bonds, and at each charge r²SCAN relaxed the lowest few and some others. The guest replaces no atom, so a slow reaction with the film could end lower. A charge has values only if r²SCAN leaves no loose electron, hole or spin in the film in at least half of the cells, though the film's own bonds may take up or give a pair of electrons. A level under 0 or over the gap lies in a band. Two of the film's atoms count as bonded up to 0.33 Å over their covalent radii's sum, unless both are Si, Ge, B or P and they share two or more N, O or C neighbours. A bond is listed as broken or made only if their distance also changes by over 0.5 Å, and a metal's contacts with metals, Si or Ge aren't listed.", "stablest_charge_at_mid-gap": {"r²SCAN": "+1", "r²SCAN+rVV10": "+1", "PBEsol": "+1", "HSE06": "+1", "DD-PBE0": "+1"}, "its_mean_energy_of_solution_eV": {"from_its_crystal": {"r²SCAN": -1.01, "r²SCAN+rVV10": -1.11, "PBEsol": -0.9}, "from_the_free_atom": {"r²SCAN": -2.09, "r²SCAN+rVV10": -2.24, "PBEsol": -2.06, "HSE06": -1.97, "DD-PBE0": -2.05}}, "references'_moments_μB": {"the_free_atom": 1.0}, "methods_agree_on": {"the_sign_from_its_crystal": true, "the_sign_from_the_free_atom": true}, "by_charge": {"+1": {"mean_from_its_crystal_eV": {"r²SCAN": -1.01, "r²SCAN+rVV10": -1.11, "PBEsol": -0.9}, "mean_from_the_free_atom_eV": {"r²SCAN": -2.09, "r²SCAN+rVV10": -2.24, "PBEsol": -2.06, "HSE06": -1.97, "DD-PBE0": -2.05}, "r²SCAN_lowest_sites": {"cell 1": {"from_its_crystal_eV": -1.18, "charge_correction_in_that_eV": 0.38, "film's_bonds_changed": "none", "neighbours_Å": "O 2.37, O 2.40, O 2.44, O 2.45, O 2.81", "cell's_moment_μB": 0, "atoms_within_3.6_Å_of_the_guest_xyz": "O -0.35 1.10 2.07; O 2.30 -0.43 0.50; O -0.40 -2.24 -0.87; O -0.02 2.24 -0.99; O -2.04 -1.66 0.96; O 0.65 0.65 -2.82; O -2.14 2.19 0.55; Si -2.01 1.36 1.95; Si 1.03 -2.59 -1.62; Si -1.55 -2.92 0.07; Si 0.88 2.19 -2.35; Si 2.87 -1.67 -0.49; Si -1.17 3.19 -0.28"}, "cell 2": {"from_its_crystal_eV": -0.84, "charge_correction_in_that_eV": 0.38, "film's_bonds_changed": "none", "neighbours_Å": "O 2.56, O 2.57, O 2.60, O 2.62, O 2.69", "cell's_moment_μB": 0, "atoms_within_3.6_Å_of_the_guest_xyz": "O 0.78 -2.12 1.20; O -0.71 -2.31 -0.86; O 1.63 2.02 0.21; O -0.11 -0.54 -2.56; O -0.77 2.50 -0.62; Si 0.78 3.03 -0.78; Si 0.13 -3.24 0.18; Si -0.69 -2.05 -2.47"}}}}, "charges_with_no_value": {"0": "In r²SCAN an electron lies in the film, away from the guest, in most or all of the cells."}, "run_times": ["the guest's starting places, by geometry alone, 2 runs: 13 to 14 s each on 4 vCPUs (AMD EPYC).", "relaxations with a learned potential, and not DFT, 8 runs (111 atoms): 4 to 30 s each on one shared H100.", "relaxations at each charge, in r²SCAN at the searches' cutoff, in our DFT code, 2 runs (111 atoms): 693 to 801 s each on 8 vCPUs (AMD EPYC).", "single points in r²SCAN, then r²SCAN+rVV10, then PBEsol, with the search for lower states, in our DFT code, 4 runs (110 to 111 atoms): 56 to 96 s each on 8 vCPUs (AMD EPYC).", "single points in HSE06, then DD-PBE0, with the search for lower states, in our DFT code, 4 runs (110 to 111 atoms): 13 to 14 s each on one H200.", "relaxations of the film with the guest taken out, in r²SCAN at the searches' cutoff, in our DFT code, 2 runs (110 atoms): 65 to 71 s each on 4 vCPUs (Intel Xeon).", "the free atom in r²SCAN, in our DFT code (1 atoms): 24 s on 8 vCPUs (AMD EPYC).", "the free atom in r²SCAN+rVV10, in our DFT code (1 atoms): 30 s on 8 vCPUs (AMD EPYC).", "the free atom in PBEsol, in our DFT code (1 atoms): 10 s on 8 vCPUs (AMD EPYC).", "the free atom in HSE06, in our DFT code (1 atoms): 23 s on 8 vCPUs (AMD EPYC).", "the free atom in DD-PBE0, in our DFT code (1 atoms): 28 s on 8 vCPUs (AMD EPYC).", "the guest's own crystal, relaxed in r²SCAN, in our DFT code (1 atoms): 10 s on 8 vCPUs (AMD EPYC).", "the guest's own crystal, relaxed in r²SCAN+rVV10, in our DFT code (1 atoms): 10 s on 8 vCPUs (AMD EPYC).", "the guest's own crystal, relaxed in PBEsol, in our DFT code (1 atoms): 8 s on 8 vCPUs (AMD EPYC)."]}